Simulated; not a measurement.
{"formula": "In6S7", "space_group": "P2_1/m", "property": "electric field gradients and quadrupole couplings", "method": {"name": "r²SCAN", "program": "dft", "known_error": "In our tests on 74 crystals, 83 quadrupole couplings of various elements lay typically 10% from the measured ones, and within 25% four times in five, though small ones can be far off."}, "notes": ["The gradients are for atoms at rest. Vzz is the tensor's principal value of largest size. A coupling is the size of eQVzz/h, for the isotope's tabulated quadrupole moment Q (Stone, IAEA, INDC(NDS)-0833, 2021). A site's number counts its element's sites in the structure's order.", "Spin–orbit coupling is left out, which can move the gradients at and beside In. In our tests it moved some heavy elements' by next to nothing, and Bi's in Bi₂Se₃ by over half."], "caution": "Some of these results are doubtful; see the notes after them.", "structure": {"cell": {"a": 9.168, "b": 3.906, "c": 17.388, "beta": 101.98}, "sites": [["In", "2e", 0.0238, 0.25, 0.1035], ["In", "2e", 0.0711, 0.25, 0.6238], ["In", "2e", 0.327, 0.25, 0.969], ["In", "2e", 0.4718, 0.25, 0.7769], ["In", "2e", 0.6442, 0.25, 0.4531], ["In", "2e", 0.8172, 0.25, 0.6875], ["S", "2e", 0.1163, 0.25, 0.8485], ["S", "2e", 0.1671, 0.25, 0.4971], ["S", "2e", 0.2381, 0.25, 0.2285], ["S", "2e", 0.5371, 0.25, 0.0894], ["S", "2e", 0.5583, 0.25, 0.5898], ["S", "2e", 0.7511, 0.25, 0.324], ["S", "2e", 0.8314, 0.25, 0.9675]], "relaxed_in": "r²SCAN", "starting_structure": "a measured one from the Crystallography Open Database"}, "values": {"sites": {"In1": {"Vzz_1e21_V_per_m2": 4.63, "asymmetry": 0.17, "Vzz_axis": "at 49° to its shortest bond (to S)", "isotope": "115In", "quadrupole_coupling_size_MHz": 86.5, "highest_NQR_line_MHz": 14.4}, "In2": {"Vzz_1e21_V_per_m2": -17.2, "asymmetry": 0.24, "Vzz_axis": "towards a neighbouring In", "isotope": "115In", "quadrupole_coupling_size_MHz": 321, "highest_NQR_line_MHz": 53.3}, "In3": {"Vzz_1e21_V_per_m2": -11.6, "asymmetry": 0.33, "Vzz_axis": "towards a neighbouring S", "isotope": "115In", "quadrupole_coupling_size_MHz": 216, "highest_NQR_line_MHz": 35.6}, "In4": {"Vzz_1e21_V_per_m2": 2.93, "asymmetry": 0.13, "Vzz_axis": "at 75° to its shortest bond (to S)", "isotope": "115In", "quadrupole_coupling_size_MHz": 54.7, "highest_NQR_line_MHz": 9.1}, "In5": {"Vzz_1e21_V_per_m2": 2.87, "asymmetry": 0.74, "Vzz_axis": "at 80° to its shortest bond (to S)", "isotope": "115In", "quadrupole_coupling_size_MHz": 53.5, "highest_NQR_line_MHz": 8.51}, "In6": {"Vzz_1e21_V_per_m2": -14.9, "asymmetry": 0.46, "Vzz_axis": "towards a neighbouring In", "isotope": "115In", "quadrupole_coupling_size_MHz": 278, "highest_NQR_line_MHz": 45.5}, "S1": {"Vzz_1e21_V_per_m2": -4.13, "asymmetry": 0.33, "isotope": "33S", "quadrupole_coupling_size_MHz": 6.92, "highest_NQR_line_MHz": 3.52}, "S2": {"Vzz_1e21_V_per_m2": -3.12, "asymmetry": 0.82, "isotope": "33S", "quadrupole_coupling_size_MHz": 5.23, "highest_NQR_line_MHz": 2.89}, "S3": {"Vzz_1e21_V_per_m2": -5.61, "asymmetry": 0.09, "isotope": "33S", "quadrupole_coupling_size_MHz": 9.42, "highest_NQR_line_MHz": 4.72}, "S4": {"Vzz_1e21_V_per_m2": -2.66, "asymmetry": 0.71, "isotope": "33S", "quadrupole_coupling_size_MHz": 4.46, "highest_NQR_line_MHz": 2.41}, "S5": {"Vzz_1e21_V_per_m2": 3.9, "asymmetry": 0.1, "isotope": "33S", "quadrupole_coupling_size_MHz": 6.55, "highest_NQR_line_MHz": 3.28}, "S6": {"Vzz_1e21_V_per_m2": -3.92, "asymmetry": 0.53, "isotope": "33S", "quadrupole_coupling_size_MHz": 6.58, "highest_NQR_line_MHz": 3.44}, "S7": {"Vzz_1e21_V_per_m2": 2.58, "asymmetry": 0.91, "isotope": "33S", "quadrupole_coupling_size_MHz": 4.32, "highest_NQR_line_MHz": 2.44}}}, "ground_state": {"method": "r²SCAN", "program": "dft", "energy_above_hull_meV_per_atom": 23, "magnetic_order": "none"}, "notes_on_the_results": {"notes": ["By Löwdin's projections, In2's p orbital along the axis of Vzz holds 0.67 electrons, and the two across it 0.45 each on average; In3's p orbital along the axis of Vzz holds 0.54 electrons, and the two across it 0.49 each on average; In6's p orbital along the axis of Vzz holds 0.67 electrons, and the two across it 0.44 each on average. These counts move charge from anions to cations, so they compare only between sites with like neighbours, and to about 0.03 electron. They can explain a change of tens of percent in a gradient, but no smaller one.", "Where the asymmetry is near 1, Vzz's sign and axis say little.", "The remaining notes are on the crystal's structure and ground state.", "In r²SCAN, a gap as narrow as this crystal's is often half the real one, or less."]}, "run_times": {"this_property": ["r²SCAN single point with electric field gradients (26 atoms, 72 k-points): 20 s on 16 vCPUs (AMD EPYC).", "r²SCAN single point (26 atoms, 72 k-points): 19 s on 16 vCPUs (AMD EPYC).", "Together these used 10 vCPU-minutes."]}}